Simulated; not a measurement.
{"formula": "K5TaO5", "space_group": "C2/c", "property": "spin–orbit splittings at the band edges", "method": {"name": "r²SCAN with spin–orbit coupling", "program": "dft", "known_error": "In our tests on 11 semiconductors with no atom heavier than tellurium, r²SCAN's split-off energies were typically 5% under the measured ones (in Carrier and Wei, arXiv:cond-mat/0403409), while its gaps are usually too narrow, and its spin splittings have had only one test against measurement (Sakano et al., arXiv:1205.3005)."}, "notes": ["The bands, and so the gap, were made self-consistent with spin–orbit coupling, with no atom moved.", "The crystal has an inversion, which with time reversal keeps every level twofold, so no band's spins are split.", "Coordinates of k are in the reciprocal axes of the conventional cell.", "The remaining notes are on the crystal's structure and ground state.", "In a wide-gap oxide of Ti, V, Nb, Ta, Mo or W, the gap in r²SCAN is typically 0 to 15% below the measured edge of absorption, by our tests."], "values": {"r²SCAN_gap_without_the_coupling_eV": 3.18, "r²SCAN_gap_with_the_coupling_eV": 3.18, "valence_top_at": "near k = (0.56, 0, −0.56)", "conduction_bottom_at": "Γ", "valence_spin_splitting_meV": 0, "valence_spin_splitting_coefficient_α_eV_Å": 0, "conduction_spin_splitting_meV": 0, "conduction_spin_splitting_coefficient_α_eV_Å": 0}, "structure": {"cell": {"a": 6.88, "b": 11.465, "c": 10.866, "beta": 108.07}, "sites": [["K", "4e", 0, 0.0641, 0.25], ["K", "8f", 0.108, 0.138, 0.5433], ["K", "8f", 0.1274, 0.404, 0.0948], ["Ta", "4e", 0, 0.652, 0.25], ["O", "4e", 0, 0.8195, 0.25], ["O", "8f", 0.1539, 0.3508, 0.6205], ["O", "8f", 0.2179, 0.4327, 0.8714]], "relaxed_in": "r²SCAN", "starting_structure": "a calculated one from the Open Quantum Materials Database"}, "ground_state": {"method": "r²SCAN", "program": "dft", "energy_above_hull_meV_per_atom": 0, "magnetic_order": "none"}, "notes_on_the_results": {"notes": ["Without the coupling, neither edge is a threefold level that lies clear of the other bands, so no split-off energy is given."]}, "run_times": {"this_property": ["r²SCAN+SOC single point with band energies (22 atoms, 24 k-points, with a search for the band edges over many further k-points): 44 s on 16 vCPUs (Intel Xeon)."]}}